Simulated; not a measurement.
{"formula": "SrAgAu2Zn", "space_group": "I-4m2", "property": "Mössbauer parameters", "of": {"nucleus": "197Au"}, "method": {"name": "r²SCAN", "program": "dft", "known_error": "Those of linear gold(I) were 11 to 38% too small, and those of square-planar gold(III) up to 1.9 mm/s off, most of all where the measured one is near zero."}, "notes": ["Spin–orbit coupling is left out, which can move the gradients at and beside Au. In our tests it moved some heavy elements' by next to nothing, and Bi's in Bi₂Se₃ by over half.", "The line was fitted to shifts from −1.47 to +2.45 mm/s, so one outside that range may be further off."], "structure": {"cell": {"a": 4.243, "c": 12.302}, "sites": [["Sr", "2a", 0, 0, 0], ["Ag", "2c", 0, 0.5, 0.25], ["Au", "4e", 0, 0, 0.3889], ["Zn", "2d", 0, 0.5, 0.75]], "relaxed_in": "r²SCAN", "starting_structure": "a calculated one from the Alexandria database"}, "values": {"sites": {"Au": {"isomer_shift_mm_per_s": null, "quadrupole_splitting_mm_per_s": -2.29, "Vzz_1e21_V_per_m2": -21.5, "asymmetry": 0.15, "Vzz_axis": "along c (towards a neighbouring Au)"}}}, "ground_state": {"method": "r²SCAN", "program": "dft", "energy_above_hull_meV_per_atom": 57, "magnetic_order": "none"}, "notes_on_the_results": {"notes": ["The parameters are for atoms at rest. Velocities are for the γ ray of 77.3 keV. The splitting has the sign of eQVzz, for the ground level's tabulated quadrupole moment Q of +547 mb (Stone, IAEA, INDC(NDS)-0833, 2021).", "At Au the isomer shift comes out as +4.83 mm/s.", "By Löwdin's projections in the DFT code, Au's d orbitals hold 9.75 electrons, and dxy + dx²−y² − (dxz + dyz)/2 − dz² is +0.01, with z along the axis of Vzz. These counts move charge from anions to cations, so they compare only between sites with like neighbours, and to about 0.03 electron. A positive imbalance makes Vzz more positive, but uneven p orbitals, which aren't counted, often outweigh it.", "The isomer shift is against a source in Pt, from the density at the nucleus by a straight line that is fitted to the measured shifts of 12 sites. It misses those by nearly a fifth of their range, so the shift isn't given as a value."]}, "run_times": {"this_property": ["r²SCAN single point with electric field gradients (5 atoms, 4,000 k-points): 62 s on 4 vCPUs (Intel Xeon).", "r²SCAN single point with electric field gradients on a coarser k-mesh as a check (5 atoms, 1,728 k-points): 51 s on 4 vCPUs (Intel Xeon).", "r²SCAN single point (5 atoms, 800 k-points): 26 s on 4 vCPUs (AMD EPYC).", "Together these used 9.3 vCPU-minutes."]}}